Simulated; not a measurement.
{"formula": "TaCoP", "space_group": "Pnma", "property": "vacancy", "of": {"defect": "Co vacancy", "charge": 0}, "method": {"name": "r²SCAN supercell, relaxed in a fixed cell", "program": "dft", "known_error": "In 25 pure metals the vacancy's energy was 0.3 eV from the measured one on average and up to 1.1 eV off; no alloy or metallic compound was checked, and of magnetic compounds only two oxides, whose O vacancies were 0.3 and 0.9 eV too high."}, "notes": ["It is in a ferromagnetic supercell of 72 atoms that repeats every 9.9 Å.", "In the compound the chemical potential of Co is at most its element's, and wherever it is lower, the vacancy costs less by as much.", "The values leave out spin–orbit coupling.", "The remaining notes are on the crystal's structure and ground state.", "r²SCAN can give a metal moments that are too large, or that the real one lacks, and can choose the wrong order."], "values": {"formation_energy_with_its_atom_put_in_its_element_eV": 0.75, "the_same_with_no_atom_moved_eV": 1.02, "element_as": "ferromagnetic fcc Co (space group Fm-3m, lower in r²SCAN than its usual form)", "change_of_net_moment_muB": -2.8}, "structure": {"cell": {"a": 6.073, "b": 3.566, "c": 6.94}, "sites": [["Ta", "4c", 0.0223, 0.25, 0.1717], ["Co", "4c", 0.1439, 0.25, 0.5656], ["P", "4c", 0.2795, 0.25, 0.8796]], "relaxed_in": "r²SCAN", "starting_structure": "a calculated one from the Materials Project"}, "ground_state": {"method": "r²SCAN", "program": "dft", "energy_above_hull_meV_per_atom": 0, "magnetic_order": "ferromagnetic"}, "notes_on_the_results": {"notes": ["Relaxing moves the nearest atoms: 4 P by 0.07 Å inwards on average; 2 Co by 0.04 Å outwards.", "A learned potential (PET-OMat) gave DFT its first guess, and found no other low minimum by pushing the atoms around this vacancy."]}, "run_times": {"this_property": ["The learned potential PET-OMat, relaxations of a supercell with a vacancy (71 atoms, 1 defect position): 42 s on 16 vCPUs (AMD EPYC).", "r²SCAN relaxation in a fixed cell, 2 runs (18 k-points, spin-polarised): 2.3 min (72 atoms, 4 steps) and 2.7 min (71 atoms, 5 steps) on 16 vCPUs (AMD EPYC).", "r²SCAN single point, 4 runs (spin-polarised): from 16 s (12 atoms, 108 k-points) to 13 min (71 atoms, 160 k-points) on 16 vCPUs (AMD EPYC), summing to 16 min.", "Together these used 5.7 vCPU-hours.", "Its runs, timed or not, include those on the perfect crystal, but not any shared ones behind its element's energy."]}}